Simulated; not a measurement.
{"series": "The cleavage of hcp crystals on (1 0 -1 1)", "what_changes": "the crystal", "about": "These values are gathered from the members' own records, and the series may have further members that aren't given here. A pair of members is compared in the methods that have both. The methods disagree on it if two put it in opposite orders, each by more than any stated margin, and it's otherwise too close to tell if one is within that margin. Signs are counted likewise. A percentage is null where the mean size is within the margin. Agreement between methods doesn't show that they're right.", "quantities": [{"quantity": "the lowest relaxed work of separation, in J/m²", "methods_and_checks": [{"for": ["Be", "Mg", "Sc", "Ti", "Y", "Zr", "Ru", "Hf", "Re", "Os"], "about": "The work of separation is the energy to part the crystal at a cut, per unit area, and so is the sum of the two new faces' energies. The rigid one moves the two sides apart with no atom relaxed, and the traction is its slope with the opening. r²SCAN relaxed a member in VASP 6.6.1 (a patched build), and any other functional is a single point on its structures, strained to its own lattice but for HSE06 and r²SCAN+rVV10. The main method missed its check against published measurements, most of them taken from abstracts or at second hand: Griffith's toughness was off by 64% (1.3 MPa√m) at the median of 12 measured planes of metallic crystals, and too low in 9, as plastic flow adds to the real one, and the order was right in 60% of the pairs whose measurements differ by over 30%. The plane of lowest toughness was one that is seen to cleave most readily in 36 of 47 crystals."}, {"for": ["Co"], "about": "The work of separation is the energy to part the crystal at a cut, per unit area, and so is the sum of the two new faces' energies. The rigid one moves the two sides apart with no atom relaxed, and the traction is its slope with the opening. PBEsol relaxed a member in VASP 6.6.1 (a patched build), and any other functional is a single point on its structures, strained to its own lattice but for HSE06 and r²SCAN+rVV10. The main method missed its check against published measurements, most of them taken from abstracts or at second hand: Griffith's toughness was off by 64% (1.3 MPa√m) at the median of 12 measured planes of metallic crystals, and too low in 9, as plastic flow adds to the real one, and the order was right in 60% of the pairs whose measurements differ by over 30%. The plane of lowest toughness was one that is seen to cleave most readily in 36 of 47 crystals."}], "members": [{"member": "Be", "r2SCAN": 3.89, "PBEsol": 4.15, "RPBE": 3.53, "r2SCAN+rVV10": 4.24}, {"member": "Mg", "r2SCAN": 1.44, "PBEsol": 1.432, "RPBE": 1.185, "r2SCAN+rVV10": 1.604}, {"member": "Sc", "note": "r²SCAN gives the unstrained Sc moments of up to 0.26 μB, which lower it by 31 meV an atom. It isn't a ferromagnet, so that was taken as the functional's error, and its own atoms were given no moments.", "r2SCAN": 2.61, "PBEsol": 2.7, "RPBE": 2.24, "r2SCAN+rVV10": 2.86}, {"member": "Ti", "note": "From either of two starts, a single point for PBEsol's value kept under half the moments of the state that it repeats, so it may be another magnetic state's. From either of two starts, a single point for RPBE's value kept under half the moments of the state that it repeats, so it may be another magnetic state's. In r²SCAN this structure is unstable, or nearly so, even with no load: its lowest phonon is 0.85i THz at q = (0.667, -0.333, 0.5), and its stiffness's least eigenvalue 52 GPa. So the values are those of a crystal that may distort only as far as its cell and symmetry allow. r²SCAN gave the host's atoms at the faces moments of up to 0.94 μB, though the crystal isn't a magnet. It tends to overstate metals' magnetism. Real hcp Ti is stable, but its calculated phonon at H is slightly imaginary. ", "r2SCAN": 3.91, "PBEsol": 4.26, "RPBE": 3.54, "r2SCAN+rVV10": 4.31}, {"member": "Co", "PBEsol": 5.74, "r2SCAN": 5.05, "RPBE": 4.34, "r2SCAN+rVV10": 5.75}, {"member": "Y", "note": "r²SCAN gives the unstrained Y moments of up to 0.39 μB, which lower it by 30 meV an atom. It isn't a ferromagnet, so that was taken as the functional's error, and its own atoms were given no moments.", "r2SCAN": 2.11, "PBEsol": 2.19, "RPBE": 1.81, "r2SCAN+rVV10": 2.33}, {"member": "Zr", "note": "From either of two starts, a single point for PBEsol's value kept under half the moments of the state that it repeats, so it may be another magnetic state's. From either of two starts, a single point for RPBE's value kept under half the moments of the state that it repeats, so it may be another magnetic state's. r²SCAN gave the host's atoms at the faces moments of up to 0.23 μB, though the crystal isn't a magnet. It tends to overstate metals' magnetism.", "r2SCAN": 3.41, "PBEsol": 3.49, "RPBE": 2.96, "r2SCAN+rVV10": 3.78}, {"member": "Ru", "r2SCAN": 6.33, "PBEsol": 6.73, "RPBE": 5.39, "r2SCAN+rVV10": 7.14}, {"member": "Hf", "note": "From either of two starts, a single point for PBEsol's value kept under half the moments of the state that it repeats, so it may be another magnetic state's. From either of two starts, a single point for RPBE's value kept under half the moments of the state that it repeats, so it may be another magnetic state's. r²SCAN gave the host's atoms at the faces moments of up to 0.24 μB, though the crystal isn't a magnet. It tends to overstate metals' magnetism.", "r2SCAN": 3.94, "PBEsol": 3.91, "RPBE": 3.34, "r2SCAN+rVV10": 4.36}, {"member": "Re", "note": "In r²SCAN this structure is unstable, or nearly so, even with no load: its lowest phonon is 0.86i THz at q = (0.667, -0.333, 0.5), and its stiffness's least eigenvalue 165 GPa. So the values are those of a crystal that may distort only as far as its cell and symmetry allow. The real crystal is stable. ", "r2SCAN": 7.02, "PBEsol": 7.34, "RPBE": 6.19, "r2SCAN+rVV10": 7.84}, {"member": "Os", "r2SCAN": 7.48, "PBEsol": 7.79, "RPBE": 6.49, "r2SCAN+rVV10": 8.35}], "agreement": {"margin": 0.03, "all methods": {"on_each_member's_sign": {"agree": 11, "disagree": 0}, "on_each_pair's_order": {"agree": 52, "disagree": 2, "too_close_to_tell": 1}}, "PBEsol against r2SCAN": {"on_each_member's_sign": {"agree": 11, "disagree": 0}, "on_each_pair's_order": {"agree": 52, "disagree": 1, "too_close_to_tell": 2}, "mean_difference": 0.231, "mean_absolute_difference_as_percent_of_the_mean_size": 5.5, "mean_absolute_difference_in_changes_between_members_as_percent_of_their_mean_size": 10.5}, "RPBE against r2SCAN": {"on_each_member's_sign": {"agree": 11, "disagree": 0}, "on_each_pair's_order": {"agree": 52, "disagree": 1, "too_close_to_tell": 2}, "mean_difference": -0.561, "mean_absolute_difference_as_percent_of_the_mean_size": 13.1, "mean_absolute_difference_in_changes_between_members_as_percent_of_their_mean_size": 13.3}, "r2SCAN+rVV10 against r2SCAN": {"on_each_member's_sign": {"agree": 11, "disagree": 0}, "on_each_pair's_order": {"agree": 53, "disagree": 0, "too_close_to_tell": 2}, "mean_difference": 0.489, "mean_absolute_difference_as_percent_of_the_mean_size": 11.4, "mean_absolute_difference_in_changes_between_members_as_percent_of_their_mean_size": 13.0}}}, {"quantity": "the rigid work of separation, in J/m²", "methods_and_checks": [{"for": ["Be", "Mg", "Sc", "Ti", "Y", "Zr", "Ru", "Hf", "Re", "Os"], "about": "The work of separation is the energy to part the crystal at a cut, per unit area, and so is the sum of the two new faces' energies. The rigid one moves the two sides apart with no atom relaxed, and the traction is its slope with the opening. r²SCAN relaxed a member in VASP 6.6.1 (a patched build), and any other functional is a single point on its structures, strained to its own lattice but for HSE06 and r²SCAN+rVV10. The main method missed its check against published measurements, most of them taken from abstracts or at second hand: Griffith's toughness was off by 64% (1.3 MPa√m) at the median of 12 measured planes of metallic crystals, and too low in 9, as plastic flow adds to the real one, and the order was right in 60% of the pairs whose measurements differ by over 30%. The plane of lowest toughness was one that is seen to cleave most readily in 36 of 47 crystals."}, {"for": ["Co"], "about": "The work of separation is the energy to part the crystal at a cut, per unit area, and so is the sum of the two new faces' energies. The rigid one moves the two sides apart with no atom relaxed, and the traction is its slope with the opening. PBEsol relaxed a member in VASP 6.6.1 (a patched build), and any other functional is a single point on its structures, strained to its own lattice but for HSE06 and r²SCAN+rVV10. The main method missed its check against published measurements, most of them taken from abstracts or at second hand: Griffith's toughness was off by 64% (1.3 MPa√m) at the median of 12 measured planes of metallic crystals, and too low in 9, as plastic flow adds to the real one, and the order was right in 60% of the pairs whose measurements differ by over 30%. The plane of lowest toughness was one that is seen to cleave most readily in 36 of 47 crystals."}], "members": [{"member": "Be", "r2SCAN": 4.0, "PBEsol": 4.24, "RPBE": 3.63, "r2SCAN+rVV10": 4.35}, {"member": "Mg", "r2SCAN": 1.448, "PBEsol": 1.438, "RPBE": 1.192, "r2SCAN+rVV10": 1.611}, {"member": "Sc", "note": "r²SCAN gives the unstrained Sc moments of up to 0.26 μB, which lower it by 31 meV an atom. It isn't a ferromagnet, so that was taken as the functional's error, and its own atoms were given no moments.", "r2SCAN": 2.7, "PBEsol": 2.78, "RPBE": 2.32, "r2SCAN+rVV10": 2.95}, {"member": "Ti", "note": "From either of two starts, a single point for PBEsol's value kept under half the moments of the state that it repeats, so it may be another magnetic state's. From either of two starts, a single point for RPBE's value kept under half the moments of the state that it repeats, so it may be another magnetic state's. In r²SCAN this structure is unstable, or nearly so, even with no load: its lowest phonon is 0.85i THz at q = (0.667, -0.333, 0.5), and its stiffness's least eigenvalue 52 GPa. So the values are those of a crystal that may distort only as far as its cell and symmetry allow. r²SCAN gave the host's atoms at the faces moments of up to 0.94 μB, though the crystal isn't a magnet. It tends to overstate metals' magnetism. Real hcp Ti is stable, but its calculated phonon at H is slightly imaginary. ", "r2SCAN": 4.13, "PBEsol": 4.34, "RPBE": 3.65, "r2SCAN+rVV10": 4.53}, {"member": "Co", "PBEsol": 5.78, "r2SCAN": 5.07, "RPBE": 4.38, "r2SCAN+rVV10": 5.78}, {"member": "Y", "note": "r²SCAN gives the unstrained Y moments of up to 0.39 μB, which lower it by 30 meV an atom. It isn't a ferromagnet, so that was taken as the functional's error, and its own atoms were given no moments.", "r2SCAN": 2.18, "PBEsol": 2.25, "RPBE": 1.875, "r2SCAN+rVV10": 2.4}, {"member": "Zr", "note": "From either of two starts, a single point for PBEsol's value kept under half the moments of the state that it repeats, so it may be another magnetic state's. From either of two starts, a single point for RPBE's value kept under half the moments of the state that it repeats, so it may be another magnetic state's. r²SCAN gave the host's atoms at the faces moments of up to 0.23 μB, though the crystal isn't a magnet. It tends to overstate metals' magnetism.", "r2SCAN": 3.52, "PBEsol": 3.62, "RPBE": 3.08, "r2SCAN+rVV10": 3.89}, {"member": "Ru", "r2SCAN": 6.58, "PBEsol": 6.96, "RPBE": 5.6, "r2SCAN+rVV10": 7.4}, {"member": "Hf", "note": "From either of two starts, a single point for PBEsol's value kept under half the moments of the state that it repeats, so it may be another magnetic state's. From either of two starts, a single point for RPBE's value kept under half the moments of the state that it repeats, so it may be another magnetic state's. r²SCAN gave the host's atoms at the faces moments of up to 0.24 μB, though the crystal isn't a magnet. It tends to overstate metals' magnetism.", "r2SCAN": 4.06, "PBEsol": 4.04, "RPBE": 3.46, "r2SCAN+rVV10": 4.48}, {"member": "Re", "note": "In r²SCAN this structure is unstable, or nearly so, even with no load: its lowest phonon is 0.86i THz at q = (0.667, -0.333, 0.5), and its stiffness's least eigenvalue 165 GPa. So the values are those of a crystal that may distort only as far as its cell and symmetry allow. The real crystal is stable. ", "r2SCAN": 7.41, "PBEsol": 7.6, "RPBE": 6.5, "r2SCAN+rVV10": 8.22}, {"member": "Os", "r2SCAN": 7.83, "PBEsol": 8.12, "RPBE": 6.8, "r2SCAN+rVV10": 8.72}], "agreement": {"margin": 0.03, "all methods": {"on_each_member's_sign": {"agree": 11, "disagree": 0}, "on_each_pair's_order": {"agree": 53, "disagree": 1, "too_close_to_tell": 1}}, "PBEsol against r2SCAN": {"on_each_member's_sign": {"agree": 11, "disagree": 0}, "on_each_pair's_order": {"agree": 54, "disagree": 1}, "mean_difference": 0.204, "mean_absolute_difference_as_percent_of_the_mean_size": 4.7, "mean_absolute_difference_in_changes_between_members_as_percent_of_their_mean_size": 9.3}, "RPBE against r2SCAN": {"on_each_member's_sign": {"agree": 11, "disagree": 0}, "on_each_pair's_order": {"agree": 53, "disagree": 1, "too_close_to_tell": 1}, "mean_difference": -0.586, "mean_absolute_difference_as_percent_of_the_mean_size": 13.2, "mean_absolute_difference_in_changes_between_members_as_percent_of_their_mean_size": 13.2}, "r2SCAN+rVV10 against r2SCAN": {"on_each_member's_sign": {"agree": 11, "disagree": 0}, "on_each_pair's_order": {"agree": 55, "disagree": 0}, "mean_difference": 0.491, "mean_absolute_difference_as_percent_of_the_mean_size": 11.0, "mean_absolute_difference_in_changes_between_members_as_percent_of_their_mean_size": 12.5}}}, {"quantity": "the peak of the rigid traction, in GPa", "methods_and_checks": [{"for": ["Be", "Mg", "Sc", "Ti", "Y", "Zr", "Ru", "Hf", "Re", "Os"], "about": "The work of separation is the energy to part the crystal at a cut, per unit area, and so is the sum of the two new faces' energies. The rigid one moves the two sides apart with no atom relaxed, and the traction is its slope with the opening. r²SCAN relaxed a member in VASP 6.6.1 (a patched build), and any other functional is a single point on its structures, strained to its own lattice but for HSE06 and r²SCAN+rVV10. The main method missed its check against published measurements, most of them taken from abstracts or at second hand: Griffith's toughness was off by 64% (1.3 MPa√m) at the median of 12 measured planes of metallic crystals, and too low in 9, as plastic flow adds to the real one, and the order was right in 60% of the pairs whose measurements differ by over 30%. The plane of lowest toughness was one that is seen to cleave most readily in 36 of 47 crystals."}, {"for": ["Co"], "about": "The work of separation is the energy to part the crystal at a cut, per unit area, and so is the sum of the two new faces' energies. The rigid one moves the two sides apart with no atom relaxed, and the traction is its slope with the opening. PBEsol relaxed a member in VASP 6.6.1 (a patched build), and any other functional is a single point on its structures, strained to its own lattice but for HSE06 and r²SCAN+rVV10. The main method missed its check against published measurements, most of them taken from abstracts or at second hand: Griffith's toughness was off by 64% (1.3 MPa√m) at the median of 12 measured planes of metallic crystals, and too low in 9, as plastic flow adds to the real one, and the order was right in 60% of the pairs whose measurements differ by over 30%. The plane of lowest toughness was one that is seen to cleave most readily in 36 of 47 crystals."}], "members": [{"member": "Be", "r2SCAN": 37.8, "PBEsol": 37.0, "RPBE": 34.4, "r2SCAN+rVV10": 38.1}, {"member": "Mg", "r2SCAN": 8.39, "PBEsol": 7.63, "RPBE": 6.84, "r2SCAN+rVV10": 8.59}, {"member": "Sc", "note": "r²SCAN gives the unstrained Sc moments of up to 0.26 μB, which lower it by 31 meV an atom. It isn't a ferromagnet, so that was taken as the functional's error, and its own atoms were given no moments.", "r2SCAN": 11.6, "PBEsol": 11.6, "RPBE": 9.99, "r2SCAN+rVV10": 12.1}, {"member": "Ti", "note": "From either of two starts, a single point for PBEsol's value kept under half the moments of the state that it repeats, so it may be another magnetic state's. From either of two starts, a single point for RPBE's value kept under half the moments of the state that it repeats, so it may be another magnetic state's. In r²SCAN this structure is unstable, or nearly so, even with no load: its lowest phonon is 0.85i THz at q = (0.667, -0.333, 0.5), and its stiffness's least eigenvalue 52 GPa. So the values are those of a crystal that may distort only as far as its cell and symmetry allow. r²SCAN gave the host's atoms at the faces moments of up to 0.94 μB, though the crystal isn't a magnet. It tends to overstate metals' magnetism. Real hcp Ti is stable, but its calculated phonon at H is slightly imaginary. ", "r2SCAN": 18.9, "PBEsol": 18.9, "RPBE": 16.5, "r2SCAN+rVV10": 19.8}, {"member": "Co", "PBEsol": 38.9, "r2SCAN": 32.3, "RPBE": 30.1, "r2SCAN+rVV10": 34.4}, {"member": "Y", "note": "r²SCAN gives the unstrained Y moments of up to 0.39 μB, which lower it by 30 meV an atom. It isn't a ferromagnet, so that was taken as the functional's error, and its own atoms were given no moments.", "r2SCAN": 8.8, "PBEsol": 9.25, "RPBE": 7.8, "r2SCAN+rVV10": 9.23}, {"member": "Zr", "note": "From either of two starts, a single point for PBEsol's value kept under half the moments of the state that it repeats, so it may be another magnetic state's. From either of two starts, a single point for RPBE's value kept under half the moments of the state that it repeats, so it may be another magnetic state's. r²SCAN gave the host's atoms at the faces moments of up to 0.23 μB, though the crystal isn't a magnet. It tends to overstate metals' magnetism.", "r2SCAN": 15.1, "PBEsol": 15.3, "RPBE": 13.2, "r2SCAN+rVV10": 15.9}, {"member": "Ru", "r2SCAN": 45.8, "PBEsol": 48.4, "RPBE": 40.3, "r2SCAN+rVV10": 48.3}, {"member": "Hf", "note": "From either of two starts, a single point for PBEsol's value kept under half the moments of the state that it repeats, so it may be another magnetic state's. From either of two starts, a single point for RPBE's value kept under half the moments of the state that it repeats, so it may be another magnetic state's. r²SCAN gave the host's atoms at the faces moments of up to 0.24 μB, though the crystal isn't a magnet. It tends to overstate metals' magnetism.", "r2SCAN": 18.3, "PBEsol": 17.2, "RPBE": 15.5, "r2SCAN+rVV10": 19.3}, {"member": "Re", "note": "In r²SCAN this structure is unstable, or nearly so, even with no load: its lowest phonon is 0.86i THz at q = (0.667, -0.333, 0.5), and its stiffness's least eigenvalue 165 GPa. So the values are those of a crystal that may distort only as far as its cell and symmetry allow. The real crystal is stable. ", "r2SCAN": 48.6, "PBEsol": 50.1, "RPBE": 44.3, "r2SCAN+rVV10": 50.8}, {"member": "Os", "r2SCAN": 58.4, "PBEsol": 59.9, "RPBE": 52.2, "r2SCAN+rVV10": 60.8}], "agreement": {"margin": 0.3, "all methods": {"on_each_member's_sign": {"agree": 11, "disagree": 0}, "on_each_pair's_order": {"agree": 54, "disagree": 1}}, "PBEsol against r2SCAN": {"on_each_member's_sign": {"agree": 11, "disagree": 0}, "on_each_pair's_order": {"agree": 54, "disagree": 1}, "mean_difference": 0.926, "mean_absolute_difference_as_percent_of_the_mean_size": 5.1, "mean_absolute_difference_in_changes_between_members_as_percent_of_their_mean_size": 10.9}, "RPBE against r2SCAN": {"on_each_member's_sign": {"agree": 11, "disagree": 0}, "on_each_pair's_order": {"agree": 55, "disagree": 0}, "mean_difference": -2.99, "mean_absolute_difference_as_percent_of_the_mean_size": 10.8, "mean_absolute_difference_in_changes_between_members_as_percent_of_their_mean_size": 9.4}, "r2SCAN+rVV10 against r2SCAN": {"on_each_member's_sign": {"agree": 11, "disagree": 0}, "on_each_pair's_order": {"agree": 55, "disagree": 0}, "mean_difference": 1.21, "mean_absolute_difference_as_percent_of_the_mean_size": 4.4, "mean_absolute_difference_in_changes_between_members_as_percent_of_their_mean_size": 5.0}}}, {"quantity": "Griffith's toughness at its least, in MPa√m", "methods_and_checks": [{"for": ["Be", "Mg", "Sc", "Ti", "Y", "Zr", "Ru", "Hf", "Re", "Os"], "about": "The work of separation is the energy to part the crystal at a cut, per unit area, and so is the sum of the two new faces' energies. The rigid one moves the two sides apart with no atom relaxed, and the traction is its slope with the opening. r²SCAN relaxed a member in VASP 6.6.1 (a patched build), and any other functional is a single point on its structures, strained to its own lattice but for HSE06 and r²SCAN+rVV10. The main method missed its check against published measurements, most of them taken from abstracts or at second hand: Griffith's toughness was off by 64% (1.3 MPa√m) at the median of 12 measured planes of metallic crystals, and too low in 9, as plastic flow adds to the real one, and the order was right in 60% of the pairs whose measurements differ by over 30%. The plane of lowest toughness was one that is seen to cleave most readily in 36 of 47 crystals."}, {"for": ["Co"], "about": "The work of separation is the energy to part the crystal at a cut, per unit area, and so is the sum of the two new faces' energies. The rigid one moves the two sides apart with no atom relaxed, and the traction is its slope with the opening. PBEsol relaxed a member in VASP 6.6.1 (a patched build), and any other functional is a single point on its structures, strained to its own lattice but for HSE06 and r²SCAN+rVV10. The main method missed its check against published measurements, most of them taken from abstracts or at second hand: Griffith's toughness was off by 64% (1.3 MPa√m) at the median of 12 measured planes of metallic crystals, and too low in 9, as plastic flow adds to the real one, and the order was right in 60% of the pairs whose measurements differ by over 30%. The plane of lowest toughness was one that is seen to cleave most readily in 36 of 47 crystals."}], "members": [{"member": "Be", "r2SCAN": 1.14}, {"member": "Mg", "r2SCAN": 0.292}, {"member": "Sc", "note": "r²SCAN gives the unstrained Sc moments of up to 0.26 μB, which lower it by 31 meV an atom. It isn't a ferromagnet, so that was taken as the functional's error, and its own atoms were given no moments.", "r2SCAN": 0.442}, {"member": "Ti", "note": "From either of two starts, a single point for PBEsol's value kept under half the moments of the state that it repeats, so it may be another magnetic state's. From either of two starts, a single point for RPBE's value kept under half the moments of the state that it repeats, so it may be another magnetic state's. In r²SCAN this structure is unstable, or nearly so, even with no load: its lowest phonon is 0.85i THz at q = (0.667, -0.333, 0.5), and its stiffness's least eigenvalue 52 GPa. So the values are those of a crystal that may distort only as far as its cell and symmetry allow. r²SCAN gave the host's atoms at the faces moments of up to 0.94 μB, though the crystal isn't a magnet. It tends to overstate metals' magnetism. Real hcp Ti is stable, but its calculated phonon at H is slightly imaginary. ", "r2SCAN": 0.77}, {"member": "Co", "PBEsol": 1.37}, {"member": "Y", "note": "r²SCAN gives the unstrained Y moments of up to 0.39 μB, which lower it by 30 meV an atom. It isn't a ferromagnet, so that was taken as the functional's error, and its own atoms were given no moments.", "r2SCAN": 0.37}, {"member": "Zr", "note": "From either of two starts, a single point for PBEsol's value kept under half the moments of the state that it repeats, so it may be another magnetic state's. From either of two starts, a single point for RPBE's value kept under half the moments of the state that it repeats, so it may be another magnetic state's. r²SCAN gave the host's atoms at the faces moments of up to 0.23 μB, though the crystal isn't a magnet. It tends to overstate metals' magnetism.", "r2SCAN": 0.63}, {"member": "Ru", "r2SCAN": 1.84}, {"member": "Hf", "note": "From either of two starts, a single point for PBEsol's value kept under half the moments of the state that it repeats, so it may be another magnetic state's. From either of two starts, a single point for RPBE's value kept under half the moments of the state that it repeats, so it may be another magnetic state's. r²SCAN gave the host's atoms at the faces moments of up to 0.24 μB, though the crystal isn't a magnet. It tends to overstate metals' magnetism.", "r2SCAN": 0.82}, {"member": "Re", "note": "In r²SCAN this structure is unstable, or nearly so, even with no load: its lowest phonon is 0.86i THz at q = (0.667, -0.333, 0.5), and its stiffness's least eigenvalue 165 GPa. So the values are those of a crystal that may distort only as far as its cell and symmetry allow. The real crystal is stable. ", "r2SCAN": 1.86}, {"member": "Os", "r2SCAN": 2.33}]}]}